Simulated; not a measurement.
{"formula": "Ca2YGaTe5", "space_group": "Cmc2_1", "property": "band gap", "method": {"name": "HSE06, without phonons or spin–orbit coupling, but for the values that name the coupling", "program": "dft", "known_error": "In our tests on 150 semiconductors to which it gave 1 to 4 eV, HSE06 missed the measured gap by 0.3 eV on average, and was up to about 1 eV too narrow in ionic ones."}, "notes": ["The change that spin–orbit coupling makes to the gap is from HSE06 made self-consistent with it.", "In our tests on 16 gaps under 4 eV, HSE06 with the coupling was 0.2 eV narrower than measured on average, and it can be 1 eV narrower in an ionic crystal."], "structure": {"cell": {"a": 4.25, "b": 19.561, "c": 13.412}, "sites": [["Ca", "4a", 0, 0.1188, 0], ["Ca", "4a", 0, 0.1238, 0.3533], ["Y", "4a", 0, 0.2031, 0.6539], ["Ga", "4a", 0, 0.4416, 0.2454], ["Te", "4a", 0, 0.0417, 0.6297], ["Te", "4a", 0, 0.2933, 0.9949], ["Te", "4a", 0, 0.3151, 0.32], ["Te", "4a", 0, 0.3569, 0.6736], ["Te", "4a", 0, 0.4964, 0.9129]], "relaxed_in": "r²SCAN+rVV10", "starting_structure": "a calculated one from the Alexandria database"}, "values": {"band_gap_eV": 1.39, "gap_type": "direct", "valence_top_at": "Γ", "conduction_bottom_at": "Γ", "least_direct_gap_eV": 1.39, "band_gap_with_spin_orbit_eV": 1.13, "least_direct_gap_with_spin_orbit_eV": 1.13}, "ground_state": {"method": "r²SCAN+rVV10", "program": "dft", "energy_above_hull_meV_per_atom": 52, "band_gap_eV": 1.04, "band_gap_with_spin_orbit_eV": 0.78, "magnetic_order": "none"}, "run_times": {"this_property": ["HSE06 single point with band energies (18 atoms, 24 k-points, bands at 3 k-points): 35 s on 32 vCPUs (AMD EPYC).", "HSE06 single point (18 atoms, 10 k-points): 16 s on 16 vCPUs (AMD EPYC).", "HSE06+SOC single point (18 atoms, 10 k-points): 93 s on 32 vCPUs (Intel Xeon).", "Together these used 73 vCPU-minutes."]}}